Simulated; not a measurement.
{"formula": "BaCu3As2", "space_group": "C2/m", "property": "Bader charges", "method": {"name": "r²SCAN, with Bader's analysis of the density", "program": "our DFT code", "known_error": "In our tests on over 100 crystals, our DFT code's and VASP's mean charges of an element differed by 0.01 e in the median, and by about 0.3 e at most, in perchlorates, where our DFT code's match a calculation with all the electrons."}, "notes": ["A Bader charge is not an oxidation state: in a salt it's usually smaller, and in an alloy it also counts how the atoms share the space.", "Our own script averages the atoms' charges, and gives any maximum of the density on a bond between two like atoms of a non-metal or metalloid to those atoms.", "Electrons between the atoms, as in an electride, count as an atom's unless the density has a maximum there."], "structure": {"cell": {"a": 15.667, "b": 4.076, "c": 7.927, "beta": 113.1}, "sites": [["Ba", "4i", 0.1379, 0, 0.0534], ["Cu", "4i", 0.0536, 0, 0.4087], ["Cu", "4i", 0.3083, 0, 0.5434], ["Cu", "4i", 0.4103, 0, 0.3752], ["As", "4i", 0.1962, 0, 0.6824], ["As", "4i", 0.4761, 0, 0.7617]], "relaxed_in": "r²SCAN", "starting_structure": "a calculated one from the Alexandria database"}, "values": {"mean_charges_e": {"Ba": 1.3, "Cu": 0.14, "As": -0.87}, "mean_basin_volumes_Å3": {"Ba": 26.7, "Cu": 13.5, "As": 24.7}}, "ground_state": {"method": "r²SCAN", "program": "our DFT code", "energy_above_hull_meV_per_atom": 6, "magnetic_order": "none"}, "run_times": {"this_property": ["Our DFT code, r²SCAN single point with Bader charges (12 atoms, 432 k-points): 25 s on 16 vCPUs (AMD EPYC)."]}}